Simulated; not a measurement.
{"formula": "CsPa2Br8", "space_group": "P-1", "property": "effective masses", "method": {"name": "r²SCAN+rVV10 without spin–orbit coupling or phonons, as the bare bands' conductivity masses, averaged over each edge's carriers at 300 K", "program": "The DFT code and BoltzTraP2 26.3.1"}, "notes": ["A carrier's mass is the harmonic mean over directions.", "The distance to the next band is the least at one k-point, among the states within 0.1 eV of the edge.", "A density-of-states mass is that of one band with both spins which would hold as many carriers.", "The moments are held in their order, which a real crystal may have lost at 300 K. Another order, even of nearly the same energy, can halve or double a heavy mass.", "Values are capped at 50 mₑ. A heavier mass is only rough, and the interpolation's noise can make it far too light.", "In reality an actinide's 5f bands are much changed by spin–orbit coupling and by correlation, which are left out, so the figures for any edge that is made of them are only a rough guide.", "Coordinates of k are in the reciprocal axes of the conventional cell.", "The remaining notes are on the crystal's structure and ground state.", "Few compounds of Pa have been made, so a missing competing phase is likelier than usual.", "A partly filled 5f shell has several states in r²SCAN, and a calculation can end in one that is up to 0.1 eV per atom above the lowest, with another gap and another ranking of the magnetic orders. An order of the 5f electrons can distort a crystal far more here than it really does: in our tests it strained a cubic one by 3.5%.", "r²SCAN puts the filled 5f levels of protactinium too high and the empty ones too low, so the real gap may be much wider than r²SCAN's, as it was by 1.5 to 2 eV in our tests of three dioxides.", "With spin–orbit coupling a gap in r²SCAN+rVV10 is usually too narrow, so it needn't be nearer the real one than the gap without.", "r²SCAN+rVV10 can choose the wrong magnetic order, or give one to a crystal that really has none."], "caution": "Some of these results are doubtful; see the notes after them.", "values": {"electron_mass_mₑ": 8.4, "electron_masses_by_direction_mₑ": {"along [1−10]": 2.8, "at 20° from [01−1]": "over 50", "at 5° from [111]": "over 50"}, "electron_density_of_states_mass_mₑ": 8.8, "effective_density_of_conduction_states_at_300_K_per_cm3": 6.5e+20, "conduction_bottom_at": "zone-boundary point k = (0.5, 0, 0)", "distance_to_the_next_conduction_band_of_its_spin_eV": 0.38, "distance_to_the_conduction_bottom_of_the_other_spin_eV": 0.76, "hole_mass_mₑ": 29, "hole_masses_by_direction_mₑ": {"at 2° from [1−10]": 11, "at 2° from [110]": "over 50", "normal to the ab plane": "over 50"}, "hole_density_of_states_mass_mₑ": 9.6, "effective_density_of_valence_states_at_300_K_per_cm3": 7.4e+20, "valence_top_at": "zone-boundary point k = (0.5, 0.5, 0)", "distance_to_the_next_valence_band_of_its_spin_eV": 0.11, "distance_to_the_valence_top_of_the_other_spin_eV": 2.42}, "structure": {"cell": {"a": 7.511, "b": 7.525, "c": 9.131, "alpha": 69.79, "beta": 76.36, "gamma": 65.41}, "sites": [["Cs", "1a", 0, 0, 0], ["Pa", "2i", 0.2762, 0.2356, 0.4832], ["Br", "2i", 0.1387, 0.6801, 0.3826], ["Br", "2i", 0.1745, 0.2539, 0.206], ["Br", "2i", 0.3245, 0.8163, 0.6488], ["Br", "2i", 0.3468, 0.2596, 0.757]], "relaxed_in": "r²SCAN+rVV10", "starting_structure": "a calculated one from the Alexandria database"}, "ground_state": {"method": "r²SCAN+rVV10", "program": "dft", "energy_above_hull_meV_per_atom": 98, "magnetic_order": "ferromagnetic", "kind_of_order_is_decided_in_this_method": false}, "notes_on_the_results": {"notes": ["Electrons, whose edge lies at the zone-boundary point k = (0.5, 0, 0): 2.80 mₑ along [1−10], 1200 at 20° from [01−1] and 6500 at 5° from [111], with a harmonic mean of 8.37. Their density-of-states mass, that of one band with both spins which would hold as many carriers as all their valleys do, is 8.80 mₑ. At the edge's own wavevector, the next band of its spin lies 0.47 eV higher. Among the states within 0.1 eV of the edge, that vertical distance falls to about 0.38 eV. The other spin's edge lies about 0.76 eV higher.", "Holes, whose edge lies at the zone-boundary point k = (0.5, 0.5, 0): 10.8 mₑ at 2° from [1−10], 110 at 2° from [110] and 3200 normal to the ab plane, with a harmonic mean of 29.4. Their density-of-states mass, that of one band with both spins which would hold as many carriers as all their valleys do, is 9.58 mₑ. At the edge's own wavevector, the next band of its spin lies 0.12 eV lower. Among the states within 0.1 eV of the edge, that vertical distance falls to about 0.11 eV. The other spin's edge lies about 2.42 eV lower.", "HSE06 puts the conduction bottom at Γ, so the electrons' masses may differ from these.", "HSE06 puts the valence top at Γ, so the holes' masses may differ from these.", "The gap of these bands, 0.59 eV, is well under HSE06's, 1.67, so their edges may be other states than the real ones, or have other shapes.", "The remaining notes are on the crystal's structure and ground state.", "The crystal's relaxation began in space group C2/m with 11 atoms in the primitive cell, and didn't keep that symmetry.", "The ground state's moments on protactinium are the spins alone, without the orbital moments that spin–orbit coupling brings. The real moments on protactinium, and their order, may be quite different, or they may vanish.", "The magnetic order is undecided, since the lowest states are too close to rank with confidence.", "The gap depends on the order: in r²SCAN+rVV10 and on the same k-points, another state, with opposed spins and no net moment, has a gap that is 0.19 eV wider."], "on_the_method": {"known_error": "We have no test on magnets or on bands as narrow as its electrons' and holes', whose masses depend strongly on the functional, and whose real carriers often hop as small polarons."}}, "run_times": {"this_property": ["r²SCAN+rVV10 single point with band energies, 4 runs (11 atoms, 100 k-points, spin-polarised): from 15 s (bands at 62 k-points) to 97 s (bands at 320 k-points) on 16 vCPUs, summing to 3.5 min.", "BoltzTraP2, band interpolation and Boltzmann transport (11 atoms, 5 bands, 322 irreducible k-points): 4 s on 4 vCPUs (AMD EPYC).", "Together these used 57 vCPU-minutes."]}}